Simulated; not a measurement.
{"formula": "SrCa2Au2", "space_group": "Cmc2_1", "property": "Mössbauer parameters", "of": {"nucleus": "197Au"}, "method": {"name": "r²SCAN", "program": "dft", "known_error": "Those of linear gold(I) were 11 to 38% too small, and those of square-planar gold(III) up to 1.9 mm/s off, most of all where the measured one is near zero."}, "notes": ["Spin–orbit coupling is left out, which can move the gradients at and beside Au. In our tests it moved some heavy elements' by next to nothing, and Bi's in Bi₂Se₃ by over half.", "Where the asymmetry is near 1, the signs and Vzz's axis say little.", "The line was fitted to shifts from −1.47 to +2.45 mm/s, so one outside that range may be further off."], "values": {"sites": {"Au1": {"isomer_shift_mm_per_s": null, "quadrupole_splitting_mm_per_s": 0.71, "Vzz_1e21_V_per_m2": 5.81, "asymmetry": 0.98}, "Au2": {"isomer_shift_mm_per_s": null, "quadrupole_splitting_mm_per_s": -0.78, "Vzz_1e21_V_per_m2": -7.19, "asymmetry": 0.32, "Vzz_axis": "at 66° to its shortest bond (to Ca)"}}}, "structure": {"cell": {"a": 4.251, "b": 14.524, "c": 9.858}, "sites": [["Sr", "4a", 0, 0.1053, 0], ["Ca", "4a", 0, 0.1768, 0.3673], ["Ca", "4a", 0, 0.3922, 0.1534], ["Au", "4a", 0, 0.2548, 0.6639], ["Au", "4a", 0, 0.4653, 0.8666]], "relaxed_in": "r²SCAN", "starting_structure": "a calculated one from the Alexandria database"}, "ground_state": {"method": "r²SCAN", "program": "dft", "energy_above_hull_meV_per_atom": 58, "magnetic_order": "none"}, "notes_on_the_results": {"notes": ["The parameters are for atoms at rest. Velocities are for the γ ray of 77.3 keV. The splitting has the sign of eQVzz, for the ground level's tabulated quadrupole moment Q of +547 mb (Stone, IAEA, INDC(NDS)-0833, 2021). A site's number counts its element's sites in the structure's order.", "At Au1 the isomer shift comes out as +7.23 mm/s.", "At Au1 the asymmetry is so near 1 that the quadrupole splitting and Vzz have no sign.", "At Au2 the isomer shift comes out as +7.89 mm/s.", "By Löwdin's projections in the DFT code, Au1's d orbitals hold 9.70 electrons, and dxy + dx²−y² − (dxz + dyz)/2 − dz² is 0.00, with z along the axis of Vzz; Au2's d orbitals hold 9.70 electrons, and dxy + dx²−y² − (dxz + dyz)/2 − dz² is −0.01, with z along the axis of Vzz. These counts move charge from anions to cations, so they compare only between sites with like neighbours, and to about 0.03 electron. A positive imbalance makes Vzz more positive, but uneven p orbitals, which aren't counted, often outweigh it.", "The isomer shift is against a source in Pt, from the density at the nucleus by a straight line that is fitted to the measured shifts of 12 sites. It misses those by nearly a fifth of their range, so the shift isn't given as a value."]}, "run_times": {"this_property": ["r²SCAN single point with electric field gradients (10 atoms, 1,500 k-points): 2.1 min on 16 vCPUs (Intel Xeon).", "r²SCAN single point with electric field gradients on a coarser k-mesh as a check (10 atoms, 600 k-points): 3.2 min on 4 vCPUs (Intel Xeon).", "r²SCAN single point (10 atoms, 288 k-points): 92 s on 4 vCPUs (Intel Xeon).", "Together these used 52 vCPU-minutes."]}}